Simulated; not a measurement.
{"formula": "InAs", "space_group": "F-43m", "property": "point defect", "of": {"defect": "Nb on In's site"}, "method": {"name": "r²SCAN+rVV10 supercell at one k-point, searched from several starting structures in PBEsol, corrected for its size, and set against HSE06's band edges, with the energies of the states that are stable or nearly so from a larger supercell of 128 atoms", "program": "VASP 6.6.1, with our DFT code for the band edges and the permittivity, and pydefect 0.10.1 for the correction", "known_error": "Twenty-nine levels of Ti to Cu, nearly all in tetrahedral semiconductors, were 0.2 eV from measured ones on average, but both in gaps of over 3.5 eV were 0.8 too high; formation energies were 0.5 eV off for Schottky and Frenkel pairs, nearly all in halides, and a like calculation of neutral oxygen vacancies was 0.8 eV off; those tests had no larger supercell and no 4d or 5d guest. This method failed a later check on impurities in Ge, which was that check's only host with a gap under 1 eV. It missed 7 of 21 measured levels, and we allowed at most a fifth. With each missed one put at a band edge, it was off by 24% of the gap on average, and a guess of mid-gap by 23%. That leaves out 9 more, which it hadn't settled or hadn't been run for."}, "notes": ["Charges from +2 to −4 were calculated, in a supercell of 54 atoms whose images lie 12.9 Å apart. There, at one mean-value k-point, away from Γ, VASP relaxed 26 defect structures with PBEsol, and then, with r²SCAN+rVV10, the best at each charge that the defect held. A relaxation stops, often at its first step in the second functional, once it is predicted to gain under 4 meV more in the first or 8 meV in the second, and that gain is counted. One that runs out of steps may have up to 50 meV left. The size correction (after Kumagai and Oba) uses a static permittivity of 14.9, from our DFT code's perturbation theory with r²SCAN. That functional gives this crystal a direct gap of only 0.15 eV, so the permittivity is a rough one, from a coarse k-mesh that avoids the points of high symmetry."], "caution": "Some of these results are doubtful; see the notes after them.", "values": {"host_band_gap_eV": 0.43, "stable_charges": [2, 1, 0], "transition_levels": [{"charges": "+2/+1", "above_valence_band_eV": 0.13, "below_conduction_band_eV": 0.29}, {"charges": "+1/0", "above_valence_band_eV": 0.39, "below_conduction_band_eV": 0.04}], "formation_energy_with_fermi_level_at_valence_band_top_eV": {"+2": 1.74, "+1": 1.88, "0": 2.26}, "formation_energy_with_fermi_level_in_mid_gap_eV": 2.09, "growth_for_these_energies": {"favours_the_defect": "most", "chemical_potentials_from_elements_at_0_K_eV": {"Nb": -1.36, "In": -0.45}, "in_equilibrium_with": ["solid NbAs from the Materials Project"]}, "unpaired_electrons": {"+2": 0, "+1": 1, "0": 2}}, "structure": {"cell": {"a": 6.082}, "sites": [["In", "4a", 0, 0, 0], ["As", "4c", 0.25, 0.25, 0.25]], "relaxed_in": "r²SCAN+rVV10", "starting_structure": "a measured one from the Crystallography Open Database"}, "ground_state": {"method": "r²SCAN+rVV10", "program": "our DFT code", "energy_above_hull_meV_per_atom": 0, "magnetic_order": "none"}, "notes_on_the_results": {"notes": ["Aligned by the mean electrostatic potential, HSE06's valence-band top lies 0.14 eV below r²SCAN+rVV10's, and its conduction-band bottom 0.16 eV above r²SCAN+rVV10's, whose gap is 0.13 eV with the supercell's settings. Unless it is said below, a deep level stays put while those edges move, so its depth changes by that edge's shift.", "With r²SCAN+rVV10, VASP also relaxed the states that are stable or nearly so in a larger supercell, of 128 atoms whose images lie 17.2 Å apart, and corrected them likewise. That changed their energies by −0.02 eV at +2, +0.01 eV at +1, +0.04 eV at +1 with the electron trapped and +0.02 eV at 0. The results include those changes, while the structures and any other state's energy are the first cell's. Counting from the valence-band top, the first cell alone gave (+2/+1) at 0.10 eV; (+1/0) at 0.37 eV.", "At a charge of +2, it has 4 As at 2.49 to 2.53 Å, where In had 4 As at 2.63 Å. At a charge of +1, with one unpaired electron and 81% of the atoms' spin on one Nb, it has 4 As at 2.55 Å, where In had 4 As at 2.63 Å. At a charge of 0, with two unpaired electrons and 82% of the atoms' spin on one Nb, it has 4 As at 2.57 Å, where In had 4 As at 2.63 Å.", "Where Nb has a partly filled d or f shell, its levels are less sure, since r²SCAN misplaces such a shell. That near the valence-band top, and at so high a charge, (+2/+1) may not lie in the gap at all, given the error of the correction for the cell's size.", "With the Fermi level at the valence-band top, the formation energy is 3.84 eV at a charge of −1, 5.77 eV at −2, 7.84 eV at −3 and 10.21 eV at −4. By these runs those charges are never stable, and in a larger cell the defect may not keep them.", "The level (+2/+1) lies inside r²SCAN's own valence band, and would leave the gap if it moved with that edge to HSE06's. Each charge's spin was chosen at a k-point that splits degenerate levels, and in PBEsol unless another came close there, so a higher one may be the true one. Only the nearest neighbours are listed, so longer bonds may be left out.", "The functionals r²SCAN+rVV10, HSE06 and DD-RSH-CAM agree that this defect can turn positive (a donor level), and that it is stable at a charge of +2, +1 and 0. A level counts here however deep it is, and needn't dope the crystal. Of the levels that can be compared, (+1/0) differs most: r²SCAN+rVV10, HSE06 and DD-RSH-CAM put it 91%, 95% and 79% of the way up their gaps, and differ by 16% of the gap. These results aren't independent: each hybrid starts from r²SCAN+rVV10's structures and spins and tries no other charge, and r²SCAN+rVV10 takes HSE06's band edges.", "Across a series of dopants on In's site in this crystal, r²SCAN+rVV10 and HSE06 only partly agree on the trend of the levels that both give as values. Among 14 dopants, 27 pairs of those levels have the same charges and lie at least 5% of the gap apart in some functional, and both put 20 of these pairs in the same order. That leaves out any level that one of them doesn't settle, on which they may agree less. On whether a dopant can turn positive, negative, both or neither anywhere in the gap, they agree for 20 of the 21 whose stable charges both give. DD-RSH-CAM has too few of those levels to be compared.", "The remaining notes are on the crystal's structure and ground state.", "In r²SCAN+rVV10, a gap as narrow as this crystal's is often half the real one, or less."]}, "run_times": {"this_property": ["Our DFT code, r²SCAN single point, 2 runs (2 atoms): 2 s (6×6×6 k-mesh) and 6 s (9×9×9 k-mesh) on 4 vCPUs (AMD EPYC 9R45).", "Our DFT code, r²SCAN single point with band energies, 4 runs (2 atoms, 7×7×7 k-mesh): from 3 s (bands at 2 k-points) to 5 s (bands at 4 k-points) on 4 vCPUs, summing to 16 s.", "Our DFT code, HSE06 single point with band energies, 2 runs (2 atoms, 7×7×7 k-mesh): 5 s (bands at 1 k-point) and 17 s (bands at 2 k-points) on 16 vCPUs (AMD EPYC).", "Our DFT code, r²SCAN DFPT permittivity and Born charges with their ground state (2 atoms, 5×5×5 k-mesh): 16 s on 4 vCPUs (Intel Xeon Platinum 8488C).", "Our DFT code, r²SCAN DFPT Γ-point phonons with their ground state (2 atoms, 5×5×5 k-mesh): 31 s on 4 vCPUs (Intel Xeon Platinum 8259CL).", "pydefect, finite-size charge corrections, 35 runs: 2 to 5 s each on 4 vCPUs, summing to 1.8 min.", "Its runs, timed or not, include those on the perfect crystal, and any on an element, but not those behind its hull of competing phases."]}}